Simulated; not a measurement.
{"formula": "Cs8Ga5H15", "space_group": "Fd-3", "property": "surface energy and band edges", "of": {"face": "(1 0 0)", "terminations": ["2 H, with CsH2 at 0.10 Å beneath it as cut", "Cs4GaH, with 2 H at 1.17 Å beneath it as cut"]}, "method": {"name": "r²SCAN on a slab", "program": "dft"}, "notes": ["The cut breaks 19.5 Cs–H (3.03 to 3.78 Å) and 1.3 Ga–Ga (2.49 Å) bonds per nm², for the two new faces together.", "The slab's two sides differ, so its energy and stress are their means, and any pair of numbers is in the order of the terminations.", "The slab is bare and stoichiometric. A learned potential (PET-OMat) chose its cut.", "The remaining notes are on the crystal's structure and ground state.", "The gap in r²SCAN is typically 20 to 30% too narrow, by our tests."], "caution": "Some of these results are doubtful; see the notes after them.", "values": {"mean_surface_energy_J_per_m2": null, "ionisation_energy_eV": null, "electron_affinity_eV": null}, "structure": {"origin_choice": 2, "cell": {"a": 17.268}, "sites": [["Cs", "16c", 0, 0, 0], ["Cs", "48f", 0.4496, 0.125, 0.125], ["Ga", "8a", 0.125, 0.125, 0.125], ["Ga", "32e", 0.2082, 0.2082, 0.2082], ["H", "8b", 0.625, 0.625, 0.625], ["H", "16d", 0.5, 0.5, 0.5], ["H", "96g", 0.0451, 0.0572, 0.3015]], "relaxed_in": "r²SCAN", "starting_structure": "a measured one, of the deuterated compound, from the Crystallography Open Database", "slab": {"atoms": 168, "thickness_A": 25.9, "surface_cell": {"a": 12.21, "b": 12.21, "gamma": 90.0}}}, "ground_state": {"method": "r²SCAN", "program": "dft", "energy_above_hull_meV_per_atom": 0, "magnetic_order": "none"}, "notes_on_the_results": {"notes": ["As cut, the slab has an electric field inside, from a polar cut or from charge that passes between its sides, and it wasn't relaxed. Another termination of this face needn't have one. Such a field tilts a slab's levels, and makes its energy depend on its thickness. So its figures are unreliable, and none is given as a value."], "on_the_method": {"known_error": "None applies, since it gives no value."}}, "run_times": {"this_property": ["The learned potential PET-OMat, first guess at the structure, which DFT may not use (56 atoms): 12 s on 4 vCPUs (AMD EPYC).", "The learned potential PET-OMat, screening and relaxations of candidate slabs, 4 runs: from 3.5 min (at most 128 atoms, 1 face) to 8.3 min (at most 200 atoms, 3 faces) on 16 vCPUs (Intel Xeon), summing to 26 min.", "r²SCAN single point, 14 runs: from 15 s (56 atoms, 16 k-points) to 8.8 min (168 atoms, 25 k-points, cell with vacuum) on 16 vCPUs (AMD EPYC), summing to 28 min.", "r²SCAN single point, 2 runs (56 atoms, 12 k-points): 34 to 47 s each on 4 vCPUs (AMD EPYC).", "r²SCAN relaxation in a fixed cell, 5 runs (cell with vacuum): from 63 s (112 atoms, 4 k-points, 7 steps) to 5.6 min (168 atoms, 4 k-points, 14 steps) on 16 vCPUs, summing to 13 min.", "r²SCAN single point with band energies, 2 runs (168 atoms, 4 k-points, cell with vacuum): 5.1 min (bands at 12 k-points) and 5.8 min (bands at 14 k-points) on 16 vCPUs (AMD EPYC).", "r²SCAN single point with band energies (56 atoms, 2×2×2 k-mesh, bands at 1 k-point): 20 s on 4 vCPUs (AMD EPYC).", "HSE06 single point with band energies (56 atoms, 2×2×2 k-mesh, bands at 2 k-points): 34 s on 32 vCPUs (AMD EPYC).", "Together these used 21 vCPU-hours.", "These runs were for 5 cuts of its faces together."]}}